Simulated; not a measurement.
{"formula": "Sr2Ti2SbAsOF2", "space_group": "I4mm", "property": "orbital make-up of the electronic states", "method": {"name": "r²SCAN, with Löwdin's projections of the states", "program": "our DFT code", "known_error": "In our tests on 61 crystals, our DFT code and VASP agreed within 0.05 eV on a centre and 1 point on a share nine times in ten, but another choice of orbitals often changes a share by 10 to 60% of itself, and typically moves a centre by 0.1 eV, or by 0.3 for an early metal's d and 0.7 for a metal's p."}, "notes": ["Our DFT code projects the states on free atoms' orbitals, made orthogonal by Löwdin's method, and our own script averages over energy, so counts and shares are approximate.", "A shell's centre is the mean energy of the middle 80% of its filled states, over all its element's atoms, and its marks are the means around their 10% and 90% points. Its count includes its share of the bonds, so a formally empty shell has one too.", "What a shell has below the lowest energy that is counted, as in the 2s bands of N, O and F, is left out, so its count can be short.", "Energies are from the valence-band top, and states are counted down to −12 eV, or −17 for Sb 5s and As 4s. A shell may have gaps between its marks, so its centre is a mean and needn't be a level. Weight in a distant band can pull a mark far out, and the centre too.", "The shares of the highest filled and the lowest empty state are means over any states that are degenerate with them. Those within 0.3 eV can differ, since a flatter band nearby can outweigh that state.", "The rest of the states lies in shells that aren't named, such as most elements' outer s, or in no orbital, as between the atoms. Most metals' empty p shells aren't projected on, so their neighbours' counts and shares take in part of that weight.", "The empty d shell of Sr is projected on for the shares, and not for the counts.", "The d shell of Sr is wide enough to take in part of the neighbours' states, so its weight in the filled states can be too high.", "These states are calculated without spin–orbit coupling, which would split Sb 5p.", "The remaining notes are on the crystal's structure and ground state.", "r²SCAN can choose the wrong magnetic order, or give one to a crystal that really has none."], "caution": "The crystal's structure or ground state is in some doubt; see the notes after the results.", "values": {"filled_shells": {"Ti 3d": {"electrons_per_atom": 2.7, "centre_eV": -2.43, "lower_mark_eV": -6.8, "upper_mark_eV": -0.2}, "Sb 5s": {"electrons_per_atom": 1.7, "centre_eV": -9.32, "lower_mark_eV": -9.8, "upper_mark_eV": -6.9}, "Sb 5p": {"electrons_per_atom": 4.2, "centre_eV": -2.3, "lower_mark_eV": -3.9, "upper_mark_eV": -1.0}, "As 4s": {"electrons_per_atom": 1.7, "centre_eV": -10.81, "lower_mark_eV": -11.1, "upper_mark_eV": -8.4}, "As 4p": {"electrons_per_atom": 4.3, "centre_eV": -2.56, "lower_mark_eV": -4.0, "upper_mark_eV": -1.0}, "O 2p": {"electrons_per_atom": 4.9, "centre_eV": -6.1, "lower_mark_eV": -7.2, "upper_mark_eV": -4.6}, "F 2p": {"electrons_per_atom": 5.8, "centre_eV": -6.42, "lower_mark_eV": -6.9, "upper_mark_eV": -5.8}}, "shares_within_0.3_eV_of_the_valence_band_top_percent": {"Ti 3d": 74, "As 4p": 9, "Sb 5p": 7, "Sr 4d": 4, "O 2p": 2, "the rest": 3}, "shares_within_0.3_eV_of_the_conduction_band_bottom_percent": {"Ti 3d": 86, "As 4p": 4, "Sb 5p": 3, "Sr 4d": 2, "O 2p": 1, "the rest": 4}, "shares_of_the_highest_filled_state_percent": {"Ti 3d": 33, "Sb 5p": 30, "As 4p": 24, "Sr 4d": 6, "O 2p": 5, "the rest": 1}, "shares_of_the_lowest_empty_state_percent": {"Ti 3d": 83, "Sr 4d": 3, "As 4p": 3, "Sb 5p": 1, "As 4s": 1, "the rest": 7}}, "structure": {"cell": {"a": 4.087, "c": 20.195}, "sites": [["Sr", "2a", 0, 0, 0], ["Sr", "2a", 0, 0, 0.3612], ["Ti", "4b", 0, 0.5, 0.1655], ["Sb", "2a", 0, 0, 0.766], ["As", "2a", 0, 0, 0.5784], ["O", "2a", 0, 0, 0.1615], ["F", "4b", 0, 0.5, 0.4287]], "relaxed_in": "r²SCAN", "starting_structure": "a calculated one from the Open Quantum Materials Database"}, "ground_state": {"method": "r²SCAN", "program": "our DFT code", "energy_above_hull_meV_per_atom": 0, "magnetic_order": "antiferromagnetic"}, "notes_on_the_results": {"notes": ["The remaining notes are on the crystal's structure and ground state.", "In its magnetic order, a distortion shifts atoms by up to 0.03 Å, which is averaged out in the structure that is given.", "The ground state's band edges weren't searched for again with spin–orbit coupling, so its gap with that may be too wide.", "Without a U, the gap in r²SCAN of a compound with moments on an open d shell can be several times too narrow."]}, "run_times": {"this_property": ["Our DFT code, r²SCAN single point with density of states, 2 runs (36 atoms, 48 k-points, 294-point k-mesh for the density of states, spin-polarised): 7.0 to 8.5 min each on 16 vCPUs (AMD EPYC).", "Of these, the runs added for the analysis of the shells (methods run: r²SCAN) used 2.3 vCPU-hours.", "Of these, the runs added for the analysis of the band edges (methods run: r²SCAN) used 1.9 vCPU-hours.", "A calculation may also rest on runs that weren't added for it."]}}